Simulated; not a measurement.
{"material": "amorphous SiO₂/largely crystalline HfO₂ with an oxide layer of 75% Mo and 25% Pb", "family": "dipole layers between amorphous silica and largely crystalline hafnia", "design": {"dopant": "Mo", "codopant": "Pb", "share": 25}, "added_cations_1e14_per_cm2": {"Mo": 5.44, "Pb": 1.81}, "method": "Learned potentials made this structure. NEP89 quenched the two films, and PET-MAD relaxed them, and then, with every mass set to 25 u, melted the middle of the stack at 5000 K, held it at 3200 K for 4.5 ps, cooled it to 1400 K in 9 ps and then to 100 K, and relaxed it. r²SCAN at 500 eV (PAW, Γ point, dipole correction) then relaxed it for up to 12 steps, towards 0.12 eV/Å. Atoms tagged 0 stayed where the potentials put them, and those tagged 2 moved as one body. The undoped stacks' and crystalline oxides' values were calculated beforehand in the DFT code, with the same PAW files. A threshold shift is the vacuum step of a blank, which is the same stack with a layer of HfO₂, less this stack's.", "check_against_measurements": "This method missed its check: for six elements, differences between mean shifts were 0.32 V off, where 0.25 was allowed and predicting no change gives 0.44. That supports a large change's direction, and not its size. The other quantities are unchecked. No measured shift was compared for Mo. No measured shift was compared for Pb.", "limits": "There is no silicon channel, gate metal or fixed charge, and the layer was put at the interface by hand. The potentials have no explicit long-range electrostatics. PET-MAD's energies favour large dipoles more than r²SCAN's do, so it probably exaggerates differences between layers. The slab's free faces can set its gap. The melt's height is fixed by an assumed volume for each oxide, which the added thickness mostly repeats.", "note": "This is one small glass. Its step scatters from glass to glass by 0.6 to 1.2 V, depending on the layer, so only the mean of many is a prediction. A state's shares are as the DFT code divides it among the atoms, and another division would give other shares.", "zero_of_the_shifts": "The blank only adds HfO₂ to HfO₂, which should shift nothing, yet its vacuum step lies 0.26 ± 0.05 V from that of the stack with no layer, for an unknown cause. So the zero of these shifts is unsure by about that much, and those from the blank were mostly more negative than the measured ones.", "threshold_shift_of_all_cells_V": {"mean": -0.467, "standard_error": 0.072, "cells": 124, "mean_from_the_stack_with_no_layer": -0.209}, "r2SCAN": {"vacuum_step_hafnia_less_silica_eV": -2.759, "slab_gap_eV": 2.073, "highest_filled_state_shares": {"Si": 0.04, "O": 0.79, "Hf": 0.0, "Mo": 0.02, "Pb": 0.15}, "lowest_empty_state_shares": {"Si": 0.01, "O": 0.36, "Hf": 0.04, "Mo": 0.59, "Pb": 0.0}, "threshold_shift_V": 1.158, "largest_force_left_eV_per_angstrom": 1.059, "dopants": {"Mo": {"effective_coordination_number": 3.99, "oxygen_bond_angstrom": 1.794, "share_of_its_oxygens_on_Si": 0.17, "share_of_its_oxygens_on_Hf": 0.42}, "Pb": {"effective_coordination_number": 3.33, "oxygen_bond_angstrom": 2.302, "share_of_its_oxygens_on_Si": 0.57, "share_of_its_oxygens_on_Hf": 0.0}}, "Si_O_Si_bridges": 44, "oxygens_on_one_Si": 8, "O_O_bonds": 0}, "structure_from_the_learned_potentials": {"cell_angstrom": [10.5, 10.5, 31.0], "elements": "Si Si Si Si O Si O O O O O O O O Si O Si O O O O Si Si O Si O Si Si O Si O Si O O Si O O Si Si O Si O O O Si O Si O O O O O O O O Si O O O Si O O O O O O Si O O O Si O O O O Hf Hf Hf O O Hf O Hf O Hf O O Hf O O Hf Hf O O Hf Hf O O Hf Hf O O O O Hf O O Hf O Hf O O Hf O O O O O O O Hf O O O O Hf Hf O O O O O Hf Hf O O O O O O O O Hf Hf Mo O Mo O O O O O O O O O Mo O O O Mo O Pb O O O O O O Mo Pb Mo", "tags": "1011010101001010100110011001000000101001000111001101111100101101010111101222222221111221111221211111112211122121212122121112112122111222121222221111111111111111111111111111", "positions_angstrom": [[5.669, 1.134, 11.139], [0.029, 0.477, 6.485], [3.265, 2.342, 11.994], [1.346, 1.166, 10.122], [0.359, 4.674, 5.846], [9.586, 2.76, 11.213], [9.82, 3.483, 7.868], [6.918, 0.434, 11.911], [0.684, 6.24, 8.055], [9.088, 9.232, 12.234], [0.181, 1.954, 5.833], [3.672, 9.9, 8.137], [10.073, 7.751, 10.165], [10.15, 7.222, 5.857], [4.849, 3.672, 9.784], [7.643, 7.976, 5.935], [10.279, 6.267, 9.433], [6.54, 6.491, 7.733], [8.519, 3.264, 5.565], [5.106, 10.485, 10.169], [3.623, 8.864, 13.209], [5.299, 6.483, 8.744], [2.772, 0.63, 7.536], [1.188, 5.435, 13.331], [8.424, 0.023, 11.514], [7.267, 3.893, 7.787], [9.726, 9.904, 9.006], [0.062, 5.32, 12.246], [4.418, 3.445, 8.236], [9.18, 8.419, 6.361], [9.658, 9.838, 5.685], [4.358, 3.107, 6.666], [4.987, 6.878, 5.654], [2.139, 1.494, 8.764], [10.085, 8.021, 11.807], [1.559, 10.446, 6.693], [2.682, 8.138, 19.391], [0.732, 6.16, 6.425], [6.57, 6.749, 6.144], [5.172, 7.969, 9.387], [3.713, 6.039, 6.317], [9.44, 8.628, 7.98], [3.912, 6.239, 7.921], [5.906, 2.483, 10.226], [4.242, 9.294, 9.54], [3.398, 6.785, 12.03], [8.556, 4.02, 8.742], [9.779, 0.637, 7.929], [4.692, 1.6, 12.333], [1.112, 8.368, 12.238], [2.232, 6.563, 5.924], [0.414, 2.452, 10.373], [5.422, 5.224, 9.8], [9.224, 1.367, 11.964], [8.467, 3.202, 10.121], [7.644, 4.821, 16.825], [7.074, 5.351, 5.494], [8.817, 5.601, 9.065], [6.092, 6.897, 12.757], [9.993, 3.36, 6.256], [9.722, 3.906, 12.341], [2.38, 1.109, 11.346], [3.708, 4.437, 5.969], [0.537, 10.242, 9.939], [3.584, 1.677, 6.577], [0.494, 5.418, 10.632], [7.146, 3.866, 6.162], [3.605, 3.455, 10.806], [3.002, 8.913, 10.507], [8.43, 10.186, 9.929], [2.697, 8.293, 11.969], [5.812, 2.971, 5.932], [0.852, 5.985, 18.224], [0.66, 6.626, 25.453], [7.663, 6.625, 25.446], [4.163, 0.006, 23.976], [5.912, 2.671, 25.076], [7.662, 0.008, 23.977], [5.912, 4.142, 23.683], [9.414, 6.67, 23.49], [9.411, 2.671, 25.083], [4.317, 2.85, 18.153], [4.239, 9.623, 20.002], [2.762, 3.205, 20.466], [9.361, 6.676, 21.334], [5.913, 6.669, 23.49], [9.413, 4.142, 23.692], [4.218, 4.331, 19.544], [8.952, 2.077, 19.267], [4.026, 8.232, 21.624], [7.513, 9.257, 19.858], [7.663, 5.256, 23.973], [7.658, 3.819, 25.503], [5.745, 8.221, 19.867], [0.662, 5.258, 23.979], [0.893, 4.357, 20.066], [4.164, 5.611, 21.851], [7.755, 7.969, 21.415], [7.464, 4.176, 20.143], [2.226, 1.537, 21.413], [7.857, 2.669, 21.484], [5.607, 3.142, 20.485], [2.409, 1.422, 23.493], [2.411, 9.394, 23.692], [9.379, 1.276, 21.296], [0.637, 0.22, 21.852], [4.49, 7.741, 17.556], [0.66, 0.009, 23.979], [5.914, 1.419, 23.493], [5.815, 6.868, 21.382], [2.408, 6.673, 23.495], [7.325, 3.993, 18.162], [4.162, 5.257, 23.974], [5.884, 5.553, 19.831], [4.164, 6.623, 25.449], [2.245, 7.245, 16.303], [9.411, 9.393, 23.687], [4.163, 3.816, 25.501], [4.189, 0.568, 21.723], [5.913, 9.391, 23.686], [6.107, 1.496, 21.433], [7.667, 0.139, 21.831], [7.573, 5.497, 21.822], [0.662, 1.376, 25.454], [6.756, 6.242, 16.875], [2.476, 6.96, 21.417], [2.412, 2.67, 25.079], [9.395, 10.108, 19.968], [7.661, 9.067, 25.503], [0.659, 9.068, 25.504], [0.532, 0.532, 18.107], [0.732, 5.515, 21.842], [0.804, 9.446, 19.644], [2.411, 7.921, 25.08], [4.163, 9.066, 25.503], [0.662, 3.819, 25.506], [0.55, 7.916, 21.007], [7.662, 1.376, 25.452], [2.387, 0.154, 19.984], [4.161, 1.374, 25.448], [2.412, 4.143, 23.69], [9.411, 1.422, 23.496], [5.912, 7.919, 25.076], [9.411, 7.92, 25.076], [4.586, 7.17, 13.458], [6.995, 9.084, 17.706], [9.701, 7.107, 17.628], [0.511, 8.396, 17.978], [3.366, 1.502, 15.874], [0.426, 2.65, 21.111], [5.649, 8.299, 15.114], [9.402, 2.063, 16.329], [7.395, 4.096, 15.451], [2.577, 2.931, 13.261], [3.61, 5.369, 17.736], [6.125, 1.322, 16.406], [2.539, 6.784, 17.891], [2.551, 5.616, 19.928], [4.165, 10.354, 18.043], [0.763, 3.342, 18.24], [4.505, 1.372, 17.118], [9.072, 7.897, 16.285], [7.57, 2.069, 14.76], [9.193, 5.376, 17.067], [8.732, 7.483, 19.126], [6.05, 0.239, 19.868], [4.176, 5.88, 14.556], [9.579, 6.63, 12.447], [9.416, 5.023, 20.081], [10.125, 2.005, 17.91], [2.226, 4.312, 14.836], [6.021, 7.902, 16.778]]}, "structure_after_r2SCAN": {"cell_angstrom": [10.5, 10.5, 31.0], "elements": "Si Si Si Si O Si O O O O O O O O Si O Si O O O O Si Si O Si O Si Si O Si O Si O O Si O O Si Si O Si O O O Si O Si O O O O O O O O Si O O O Si O O O O O O Si O O O Si O O O O Hf Hf Hf O O Hf O Hf O Hf O O Hf O O Hf Hf O O Hf Hf O O Hf Hf O O O O Hf O O Hf O Hf O O Hf O O O O O O O Hf O O O O Hf Hf O O O O O Hf Hf O O O O O O O O Hf Hf Mo O Mo O O O O O O O O O Mo O O O Mo O Pb O O O O O O Mo Pb Mo", "tags": "1011010101001010100110011001000000101001000111001101111100101101010111101222222221111221111221211111112211122121212122121112112122111222121222221111111111111111111111111111", "positions_angstrom": [[5.723, 1.104, 11.04], [0.029, 0.477, 6.485], [3.293, 2.341, 12.012], [1.314, 1.198, 10.111], [0.359, 4.674, 5.846], [9.543, 2.731, 11.193], [9.82, 3.483, 7.868], [6.928, 0.448, 11.893], [0.684, 6.24, 8.055], [9.008, 9.169, 12.239], [0.181, 1.954, 5.833], [3.672, 9.9, 8.137], [10.044, 7.735, 10.17], [10.15, 7.222, 5.857], [4.839, 3.686, 9.778], [7.643, 7.976, 5.935], [10.273, 6.269, 9.413], [6.54, 6.491, 7.733], [8.519, 3.264, 5.565], [5.132, 10.452, 10.124], [3.51, 8.939, 13.135], [5.299, 6.483, 8.744], [2.772, 0.63, 7.536], [1.297, 5.18, 13.161], [8.433, -0.0, 11.523], [7.267, 3.893, 7.787], [9.726, 9.904, 9.006], [0.072, 5.258, 12.175], [4.418, 3.445, 8.236], [9.18, 8.419, 6.361], [9.658, 9.838, 5.685], [4.358, 3.107, 6.666], [4.987, 6.878, 5.654], [2.139, 1.494, 8.764], [10.046, 7.996, 11.806], [1.559, 10.446, 6.693], [0.47, 7.266, 19.449], [0.732, 6.16, 6.425], [6.57, 6.749, 6.144], [5.163, 7.954, 9.412], [3.713, 6.039, 6.317], [9.44, 8.628, 7.98], [3.912, 6.239, 7.921], [5.893, 2.482, 10.191], [4.234, 9.274, 9.515], [3.225, 6.818, 12.055], [8.556, 4.02, 8.742], [9.779, 0.637, 7.929], [4.704, 1.502, 12.243], [1.046, 8.437, 12.217], [2.232, 6.563, 5.924], [0.387, 2.489, 10.339], [5.415, 5.227, 9.809], [9.268, 1.319, 11.928], [8.422, 3.168, 10.101], [5.142, 3.996, 17.111], [7.074, 5.351, 5.494], [8.817, 5.601, 9.065], [5.766, 6.684, 13.271], [9.993, 3.36, 6.256], [9.672, 3.898, 12.286], [2.312, 1.19, 11.384], [3.708, 4.437, 5.969], [0.527, 10.262, 9.95], [3.584, 1.677, 6.577], [0.499, 5.408, 10.584], [7.146, 3.866, 6.162], [3.624, 3.476, 10.862], [2.96, 8.938, 10.445], [8.43, 10.169, 9.934], [2.617, 8.363, 11.907], [5.812, 2.971, 5.932], [-1.384, 4.926, 17.907], [-1.764, 5.705, 25.661], [5.24, 5.704, 25.654], [1.739, -0.914, 24.184], [3.488, 1.75, 25.284], [5.239, -0.912, 24.185], [3.488, 3.221, 23.891], [6.991, 5.749, 23.698], [6.988, 1.75, 25.291], [1.675, 2.287, 18.361], [1.853, 8.764, 20.124], [0.344, 2.308, 20.78], [7.002, 5.75, 21.5], [3.49, 5.748, 23.698], [6.989, 3.221, 23.9], [1.765, 3.598, 19.894], [6.548, 1.031, 19.477], [1.622, 7.294, 21.795], [5.152, 8.422, 20.168], [5.239, 4.335, 24.181], [5.235, 2.898, 25.711], [3.379, 7.377, 20.048], [-1.761, 4.337, 24.187], [-1.534, 3.328, 20.32], [1.729, 4.665, 21.989], [5.356, 7.019, 21.636], [5.031, 3.282, 20.391], [-0.191, 0.587, 21.64], [5.436, 1.738, 21.677], [3.155, 2.283, 20.724], [-0.015, 0.501, 23.701], [-0.012, 8.474, 23.9], [6.985, 0.337, 21.535], [-1.784, -0.667, 22.148], [2.503, 7.46, 17.317], [-1.763, -0.912, 24.187], [3.49, 0.498, 23.701], [3.429, 6.035, 21.585], [-0.015, 5.752, 23.703], [4.879, 3.102, 18.424], [1.739, 4.336, 24.182], [3.528, 4.698, 20.109], [1.74, 5.702, 25.657], [0.271, 6.532, 16.337], [6.988, 8.472, 23.895], [1.739, 2.895, 25.709], [1.766, -0.358, 21.916], [3.489, 8.47, 23.894], [3.67, 0.623, 21.628], [5.238, -0.783, 22.038], [5.216, 4.571, 22.054], [-1.762, 0.455, 25.662], [4.55, 5.55, 17.354], [0.053, 6.047, 21.616], [-0.012, 1.75, 25.287], [7.073, 9.151, 20.282], [5.237, 8.146, 25.712], [-1.765, 8.148, 25.712], [-2.021, -0.557, 18.168], [-1.716, 4.595, 22.082], [-1.612, 8.484, 19.684], [-0.013, 7.0, 25.288], [1.739, 8.145, 25.711], [-1.761, 2.898, 25.714], [-1.77, 6.986, 21.145], [5.239, 0.455, 25.66], [-0.111, -0.825, 20.236], [1.738, 0.453, 25.656], [-0.011, 3.222, 23.898], [6.988, 0.501, 23.704], [3.489, 6.998, 25.284], [6.988, 6.999, 25.284], [4.177, 7.094, 13.658], [5.001, 8.387, 18.106], [7.411, 6.009, 17.822], [-1.623, 7.273, 18.111], [0.232, 0.889, 16.333], [-1.997, 1.714, 21.414], [4.476, 8.197, 15.344], [6.858, 1.266, 16.598], [4.673, 3.366, 15.746], [3.002, 2.756, 13.53], [1.541, 4.953, 18.169], [3.047, 0.741, 16.304], [0.146, 6.041, 17.946], [-0.051, 4.724, 20.098], [1.596, 9.808, 18.35], [-1.646, 2.302, 18.546], [1.616, 0.792, 17.317], [6.798, 6.932, 16.555], [4.772, 1.331, 14.865], [6.78, 4.351, 17.284], [6.621, 6.559, 19.4], [3.658, -0.626, 20.081], [3.494, 5.952, 14.833], [9.651, 6.59, 12.49], [7.036, 4.101, 20.252], [7.674, 1.021, 18.081], [1.955, 4.133, 14.898], [4.148, 7.327, 16.919]]}, "run_times": ["melt and quench of 2 cells with the learned potential PET-MAD, 64 runs (172 atoms): 2,298 to 9,386 s each on 4 vCPUs (AMD EPYC, Intel Xeon).", "r²SCAN relaxation, 128 runs (172 atoms): 112 to 1,208 s each on 16 vCPUs (AMD EPYC, Intel Xeon).", "HSE06 single point, 4 runs (172 atoms): 526 to 946 s each on 16 vCPUs (AMD EPYC, Intel Xeon)."]}